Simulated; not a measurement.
{"formula": "C12H11ClFeO", "space_group": "P2_1", "property": "effective masses", "method": {"name": "r²SCAN+rVV10 without spin–orbit coupling or phonons, as the bare bands' conductivity masses, averaged over each edge's carriers at 300 K", "program": "The DFT code and BoltzTraP2 26.3.1"}, "notes": ["A carrier's mass is the harmonic mean over directions.", "The distance to the next band is the least at one k-point, among the states within 0.1 eV of the edge.", "A density-of-states mass gives the effective density of states at 300 K, and can lie under the conductivity mass where a band isn't parabolic.", "Values are capped at 50 mₑ. A heavier mass is only rough, and the interpolation's noise can make it far too light.", "Coordinates of k are in the reciprocal axes of the conventional cell.", "The remaining notes are on the crystal's structure and ground state.", "In a crystal of molecules, the gap in r²SCAN+rVV10 was typically 35 to 45% narrower than by G₀W₀ in our tests."], "caution": "Some of these results are doubtful; see the notes after them.", "values": {"electron_mass_mₑ": 3.5, "electron_masses_by_direction_mₑ": {"along a": 2.2, "along b": 2.8, "normal to the ab plane": 41}, "electron_density_of_states_mass_mₑ": 4.2, "effective_density_of_conduction_states_at_300_K_per_cm3": 2.1e+20, "conduction_bottom_at": "Γ", "distance_to_the_next_conduction_band_eV": 0.07, "hole_mass_mₑ": "over 50", "hole_masses_by_direction_mₑ": {"along b": "over 50", "at 18° from [10−1]": "over 50", "at 17° from [101]": "over 50"}, "hole_density_of_states_mass_mₑ": 29, "effective_density_of_valence_states_at_300_K_per_cm3": 4e+21, "valence_top_at": "zone-boundary point k = (0.5, 0, 0)", "distance_to_the_next_valence_band_eV": 0.0}, "structure": {"cell": {"a": 7.292, "b": 9.513, "c": 7.429, "beta": 99.42}, "sites": [["Fe", "2a", 0.2006, 0.0004, 0.1635], ["H", "2a", 0.0484, 0.2133, 0.3554], ["H", "2a", 0.1039, 0.3325, 0.9612], ["H", "2a", 0.1273, 0.7585, 0.3488], ["H", "2a", 0.1529, 0.6132, 0.9546], ["H", "2a", 0.2202, 0.9925, 0.5422], ["H", "2a", 0.1866, 0.1217, 0.8173], ["H", "2a", 0.2417, 0.3863, 0.5853], ["H", "2a", 0.2537, 0.8447, 0.8529], ["H", "2a", 0.3794, 0.2528, 0.1145], ["H", "2a", 0.4506, 0.3644, 0.4945], ["H", "2a", 0.4783, 0.8004, 0.1728], ["C", "2a", 0.0353, 0.104, 0.3158], ["C", "2a", 0.0471, 0.402, 0.8512], ["C", "2a", 0.0714, 0.5511, 0.8488], ["C", "2a", 0.0741, 0.8624, 0.3121], ["C", "2a", 0.1247, 0.9874, 0.4147], ["C", "2a", 0.2786, 0.0726, 0.9283], ["C", "2a", 0.3126, 0.9251, 0.948], ["C", "2a", 0.3406, 0.4386, 0.5119], ["C", "2a", 0.3779, 0.1419, 0.084], ["C", "2a", 0.4179, 0.5666, 0.6191], ["C", "2a", 0.4323, 0.9017, 0.1168], ["C", "2a", 0.4761, 0.0367, 0.2008], ["O", "2a", 0.3917, 0.6863, 0.5608], ["Cl", "2a", 0.2201, 0.4824, 0.2912]], "relaxed_in": "r²SCAN+rVV10", "starting_structure": "a measured one from the Crystallography Open Database"}, "ground_state": {"method": "r²SCAN+rVV10", "program": "dft", "energy_above_hull_meV_per_atom": 239, "magnetic_order": "none"}, "notes_on_the_results": {"notes": ["Holes, whose edge lies at the zone-boundary point k = (0.5, 0, 0): 52 mₑ along b, 110 at 18° from [10−1] and 420 at 17° from [101], with a harmonic mean of 97. Their density-of-states mass, with all bands and valleys, is 29.2 mₑ. At the edge's own wavevector, the next band lies 0.05 eV lower. Among the states within 0.1 eV of the edge, that vertical distance falls to zero.", "HSE06 puts the valence top at zone-boundary point k = (0.5, 0, −0.5), so the holes' masses may differ from these."], "on_the_method": {"known_error": "We have no test on crystals of molecules or on bands as narrow as its electrons' and holes', whose masses depend strongly on the functional, and whose real carriers often hop as small polarons."}}, "run_times": {"this_property": ["r²SCAN+rVV10 single point with band energies, 6 runs (52 atoms, 20 k-points): from 9 s (bands at 1 k-point) to 99 s (bands at 320 k-points) on 16 vCPUs, summing to 5.1 min.", "BoltzTraP2, band interpolation and Boltzmann transport (52 atoms, 8 bands, 324 irreducible k-points): 4 s on 4 vCPUs (Intel Xeon).", "Together these used 82 vCPU-minutes."]}}